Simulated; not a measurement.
{"formula": "PCl5", "space_group": "P4/n", "property": "electric field gradients and quadrupole couplings", "method": {"name": "r²SCAN+rVV10", "program": "dft", "known_error": "In our tests on 74 crystals, 83 quadrupole couplings of various elements lay typically 10% from the measured ones, and within 25% four times in five, though small ones can be far off."}, "notes": ["The gradients are for atoms at rest. Vzz is the tensor's principal value of largest size. A coupling is the size of eQVzz/h, for the isotope's tabulated quadrupole moment Q (Stone, IAEA, INDC(NDS)-0833, 2021). A site's number counts its element's sites in the structure's order.", "The remaining notes are on the crystal's structure and ground state.", "A real form can lie above another if it is made at high pressure or temperature. DFT can also misrank two forms, as r²SCAN puts rutile above anatase, and hcp Co above bcc.", "In a crystal of molecules, the gap in r²SCAN+rVV10 was typically 35 to 45% narrower than by G₀W₀ in our tests."], "structure": {"origin_choice": 2, "cell": {"a": 9.059, "c": 7.504}, "sites": [["P", "2a", 0.25, 0.75, 0], ["P", "2c", 0.25, 0.25, 0.3822], ["Cl", "2c", 0.25, 0.25, 0.0972], ["Cl", "2c", 0.25, 0.25, 0.675], ["Cl", "8g", 0.0268, 0.1686, 0.3865], ["Cl", "8g", 0.0811, 0.7998, 0.1493]], "relaxed_in": "r²SCAN+rVV10", "starting_structure": "a measured one from the Crystallography Open Database"}, "values": {"sites": {"P1": {"Vzz_1e21_V_per_m2": 0.012, "asymmetry": 0.0}, "P2": {"Vzz_1e21_V_per_m2": 0.69, "asymmetry": 0.0}, "Cl1": {"Vzz_1e21_V_per_m2": 30.6, "asymmetry": 0.0, "Vzz_axis": "along c (towards a neighbouring P)", "isotope": "35Cl", "quadrupole_coupling_size_MHz": 60.5, "highest_NQR_line_MHz": 30.2}, "Cl2": {"Vzz_1e21_V_per_m2": 28.0, "asymmetry": 0.0, "Vzz_axis": "along c (towards a neighbouring P)", "isotope": "35Cl", "quadrupole_coupling_size_MHz": 55.2, "highest_NQR_line_MHz": 27.6}, "Cl3": {"Vzz_1e21_V_per_m2": 31.1, "asymmetry": 0.06, "Vzz_axis": "at right angles to c (towards a neighbouring P)", "isotope": "35Cl", "quadrupole_coupling_size_MHz": 61.5, "highest_NQR_line_MHz": 30.8}, "Cl4": {"Vzz_1e21_V_per_m2": 32.5, "asymmetry": 0.03, "Vzz_axis": "towards a neighbouring P", "isotope": "35Cl", "quadrupole_coupling_size_MHz": 64.2, "highest_NQR_line_MHz": 32.1}}}, "ground_state": {"method": "r²SCAN+rVV10", "program": "dft", "energy_above_hull_meV_per_atom": 8, "magnetic_order": "none"}, "notes_on_the_results": {"notes": ["By Löwdin's projections, Cl1's p orbital along the axis of Vzz holds 1.43 electrons, and the two across it 1.96 each on average; Cl3's p orbital along the axis of Vzz holds 1.43 electrons, and the two across it 1.96 each on average; Cl4's p orbital along the axis of Vzz holds 1.33 electrons, and the two across it 1.88 each on average. These counts move charge from anions to cations, so they compare only between sites with like neighbours, and to about 0.03 electron. In our tests such counts followed large changes of a gradient, but not always those of about 10%.", "The remaining notes are on the crystal's structure and ground state.", "The crystal lies 8 meV per atom above another structure of this formula, one from the Materials Project in space group C2/m, made of separate Cl, PCl₄ and PCl₆ groups."]}, "run_times": {"this_property": ["r²SCAN+rVV10 single point with electric field gradients (24 atoms, 72 k-points): 12 s on 16 vCPUs (Intel Xeon).", "r²SCAN+rVV10 single point (24 atoms, 72 k-points): 16 s on 16 vCPUs (Intel Xeon).", "Together these used 7.5 vCPU-minutes."]}}